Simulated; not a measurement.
{"formula": "Sr2MgAu7", "space_group": "P-4m2", "property": "Bader charges", "method": {"name": "r²SCAN, with Bader's analysis of the density", "program": "our DFT code", "known_error": "In our tests on over 100 crystals, our DFT code's and VASP's mean charges of an element differed by 0.01 e in the median, and by about 0.3 e at most, in perchlorates, where our DFT code's match a calculation with all the electrons."}, "notes": ["Sites are numbered by element in the order of the structure's list, and are given only where an element's atoms differ by 0.05 e or more.", "A Bader charge is not an oxidation state: in a salt it's usually smaller, and in an alloy it also counts how the atoms share the space.", "Our own script averages the atoms' charges, and gives any maximum of the density on a bond between two like atoms of a non-metal or metalloid to those atoms.", "Electrons between the atoms, as in an electride, count as an atom's unless the density has a maximum there.", "The values leave out spin–orbit coupling."], "structure": {"cell": {"a": 4.155, "c": 13.053}, "sites": [["Sr", "2g", 0, 0.5, 0.2606], ["Mg", "1a", 0, 0, 0], ["Au", "1b", 0.5, 0.5, 0], ["Au", "1c", 0.5, 0.5, 0.5], ["Au", "1d", 0, 0, 0.5], ["Au", "2g", 0, 0.5, 0.6471], ["Au", "2g", 0, 0.5, 0.855]], "relaxed_in": "r²SCAN", "starting_structure": "a calculated one from the Alexandria database"}, "values": {"mean_charges_e": {"Sr": 1.47, "Mg": 1.59, "Au": -0.65}, "charges_of_unlike_sites_e": {"Au1": -0.85, "Au2": -0.23, "Au3": -0.22, "Au4": -0.61, "Au5": -1.0}, "mean_basin_volumes_Å3": {"Sr": 18.6, "Mg": 6.7, "Au": 25.9}}, "ground_state": {"method": "r²SCAN", "program": "our DFT code", "energy_above_hull_meV_per_atom": 66, "magnetic_order": "none"}, "run_times": {"this_property": ["Our DFT code, r²SCAN single point with Bader charges (10 atoms, 392 k-points): 52 s on 4 vCPUs (Intel Xeon)."]}}